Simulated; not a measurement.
{"formula": "Ce6AmO12", "space_group": "R-3", "property": "electric field gradients and quadrupole couplings", "method": {"name": "r²SCAN+U (U = 1 eV on Ce)", "program": "dft", "known_error": "In our tests on 74 crystals, none a known magnet or with a U, 83 quadrupole couplings lay typically 10% from the measured ones, but small ones can be far off, and in four salts with nearly degenerate d orbitals Fe's Mössbauer splittings were mostly 1.6 to 3 times too large."}, "notes": ["The gradients are for atoms at rest. Vzz is the tensor's principal value of largest size. A coupling is the size of eQVzz/h, for the isotope's tabulated quadrupole moment Q (Stone, IAEA, INDC(NDS)-0833, 2021). A site's number counts its element's sites in the structure's order.", "Spin–orbit coupling is left out, which can move the gradients at and beside Ce and Am. In our tests it moved some heavy elements' by next to nothing, and Bi's in Bi₂Se₃ by over half.", "The gradients are those of the magnetic state, whose order, uneven filling of the orbitals or slight distortion can give a site a gradient or an asymmetry that the structure's symmetry forbids. Where it makes a site's atoms differ, the largest is given. An NQR line leaves out the hyperfine field of that order, which would split it.", "The remaining notes are on the crystal's structure and ground state.", "Nearly all the compounds of Am from which the hull is built are copies of like elements' compounds, so a missing competing phase is likelier than usual.", "A partly filled 5f shell has several states in r²SCAN, and a calculation can end in one that is up to 0.1 eV per atom above the lowest, with another gap and another ranking of the magnetic orders. In our tests against measurement, r²SCAN bound trivalent americium too weakly, by about 0.8 eV for each Am atom, and tetravalent by 0.4. So it can make americium divalent where it really isn't.", "The ground state's moments on americium are the spins alone, without the orbital moments that spin–orbit coupling brings. In trivalent americium, the usual kind, the orbital moment cancels the spin, so americium may really have no moment.", "r²SCAN+U can choose the wrong magnetic order, or give one to a crystal that really has none."], "caution": "Some of these results are doubtful; see the notes after them.", "structure": {"cell": {"a": 10.344, "c": 9.55}, "sites": [["Ce", "18f", 0.0477, 0.256, 0.6537], ["Am", "3a", 0, 0, 0], ["O", "18f", 0.0355, 0.22, 0.3974], ["O", "18f", 0.0378, 0.2155, 0.8949]], "relaxed_in": "r²SCAN+U (U = 1 eV on Ce)", "starting_structure": "a guess, made by putting other elements into another crystal's structure, with its cell estimated from like compounds, by learned potentials and a fit to DFT's volumes"}, "values": {"sites": {"Ce": {"Vzz_1e21_V_per_m2": null}, "Am": {"Vzz_1e21_V_per_m2": null}, "O1": {"Vzz_1e21_V_per_m2": 1.51, "asymmetry": 0.43, "Vzz_axis": "at 85° to its shortest bond (to Ce)", "isotope": "17O", "quadrupole_coupling_size_MHz": 0.934, "highest_NQR_line_MHz": 0.271}, "O2": {"Vzz_1e21_V_per_m2": 1.23, "asymmetry": 0.79, "Vzz_axis": "at 55° to its shortest bond (to Am)", "isotope": "17O", "quadrupole_coupling_size_MHz": 0.76, "highest_NQR_line_MHz": 0.208}}}, "ground_state": {"method": "r²SCAN+U", "program": "dft", "energy_above_hull_meV_per_atom": 3, "magnetic_order": "ferromagnetic", "kind_of_order_is_decided_in_this_method": false}, "notes_on_the_results": {"notes": ["In 10²¹ V/m², Vzz comes out as +7.74 (asymmetry 0.83) at Ce and +71.5 (asymmetry 0.00) at Am. That isn't given as a value, since the f shell may be partly filled, and this calculation can't be relied on for which of its orbitals are filled.", "By Löwdin's projections, O1's p orbital along the axis of Vzz holds 1.62 electrons, and the two across it 1.63 each on average; O2's p orbital along the axis of Vzz holds 1.62 electrons, and the two across it 1.63 each on average. These counts move charge from anions to cations, so they compare only between sites with like neighbours, and to about 0.03 electron. In our tests an imbalance of under 0.2 electron followed the gradient poorly.", "Where the asymmetry is near 1, Vzz's sign and axis say little.", "The remaining notes are on the crystal's structure and ground state.", "Two compounds that might be among its lowest competing phases, Ce₁₅AmO₂₄ (structure by analogy, space group C2, with 40 atoms in its primitive cell) and Ce₅Am₁₁O₂₄ (structure by analogy, space group P1, with 40 atoms in its primitive cell), went uncalculated, so the energy above the hull may be too low.", "The magnetic order is undecided, since the lowest states are too close to rank with confidence.", "The electrons with a U may settle in several states, and this is the lowest that a search found in this cell.", "r²SCAN puts the filled 5f levels of americium too high and the empty ones too low, which can close a gap, and then makes its magnetic order unreliable. Such salts are usually insulators, so the real crystal may well have a gap."]}, "run_times": {"this_property": ["r²SCAN+U single point with electric field gradients, 2 runs (19 atoms, spin-polarised): 99 s (325 k-points) and 5.5 min (800 k-points) on 16 vCPUs (Intel Xeon).", "r²SCAN+U single point (19 atoms, 324 k-points, spin-polarised): 2.6 min on 16 vCPUs (Intel Xeon).", "Together these used 2.6 vCPU-hours."]}}